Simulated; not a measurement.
{"formula": "Ce(SeO3)2", "space_group": "P2_1/c", "property": "Bader charges", "method": {"name": "r²SCAN, with Bader's analysis of the density", "program": "our DFT code", "known_error": "In our tests on over 100 crystals, our DFT code's and VASP's mean charges of an element differed by 0.01 e in the median, and by about 0.3 e at most, in perchlorates, where our DFT code's match a calculation with all the electrons."}, "notes": ["A Bader charge is not an oxidation state: in a salt it's usually smaller, and in an alloy it also counts how the atoms share the space.", "Our own script averages the atoms' charges, and gives any maximum of the density on a bond between two like atoms of a non-metal or metalloid to those atoms.", "The remaining notes are on the crystal's structure and ground state.", "The gap in r²SCAN is typically 20 to 30% too narrow, by our tests."], "caution": "The crystal's structure or ground state is in some doubt; see the notes after the results.", "values": {"mean_charges_e": {"Ce": 2.51, "Se": 2.13, "O": -1.13}, "mean_basin_volumes_Å3": {"Ce": 15.4, "Se": 15.1, "O": 14.7}}, "structure": {"cell": {"a": 7.079, "b": 10.745, "c": 8.638, "beta": 125.59}, "sites": [["Ce", "4e", 0.247, 0.0962, 0.4875], ["Se", "4e", 0.1891, 0.7154, 0.9283], ["Se", "4e", 0.2843, 0.0725, 0.0688], ["O", "4e", 0.0041, 0.6011, 0.9095], ["O", "4e", 0.0534, 0.7431, 0.1988], ["O", "4e", 0.1558, 0.0873, 0.1852], ["O", "4e", 0.3861, 0.6062, 0.9579], ["O", "4e", 0.4117, 0.2155, 0.1166], ["O", "4e", 0.4775, 0.0187, 0.7865]], "relaxed_in": "r²SCAN", "starting_structure": "a calculated one from the Materials Project"}, "ground_state": {"method": "r²SCAN", "program": "our DFT code", "energy_above_hull_meV_per_atom": 0, "magnetic_order": "none"}, "notes_on_the_results": {"notes": ["The remaining notes are on the crystal's structure and ground state.", "Learned potentials relaxed some other structures of this formula and put them higher, and DFT didn't calculate them, so one may still be lower."]}, "run_times": {"this_property": ["Our DFT code, r²SCAN single point with Bader charges (36 atoms, 90 k-points): 48 s on 16 vCPUs (AMD EPYC)."]}}